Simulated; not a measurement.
{"formula": "Ba4AuSe3", "space_group": "Pmmm", "property": "band gap", "method": {"name": "HSE06, without phonons or spin–orbit coupling", "program": "dft", "known_error": "In our tests HSE06 left no gap in two magnets that are measured to have one of about 1 eV or more."}, "notes": ["The calculation keeps the crystal's symmetry, so it could miss a gap that needs orbitals or charges to order, or atoms to pair."], "caution": "The crystal's structure or ground state is in some doubt; see the notes after the results.", "values": {"band_gap_eV": 0.0}, "structure": {"cell": {"a": 4.636, "b": 6.592, "c": 9.468}, "sites": [["Ba", "1a", 0, 0, 0], ["Ba", "1c", 0, 0, 0.5], ["Ba", "2t", 0.5, 0.5, 0.2556], ["Au", "1e", 0, 0.5, 0], ["Se", "1g", 0, 0.5, 0.5], ["Se", "2s", 0.5, 0, 0.2515]], "relaxed_in": "r²SCAN+rVV10", "starting_structure": "a calculated one from the Open Quantum Materials Database"}, "ground_state": {"method": "r²SCAN+rVV10", "program": "dft", "energy_above_hull_meV_per_atom": 83, "band_gap_eV": 0.0, "band_gap_with_spin_orbit_eV": 0.0, "magnetic_order": "ferromagnetic", "kind_of_order_is_decided_in_this_method": false}, "notes_on_the_results": {"notes": ["Neither spin has a gap at the Fermi level in HSE06.", "The remaining notes are on the crystal's structure and ground state.", "The magnetic order is undecided, since no order with opposed spins was tried. DFT often gives a metal weak moments that the real one lacks, so this one's may not be real."]}, "run_times": {"this_property": ["HSE06 single point with band energies (8 atoms, 64 k-points, bands at 5 k-points, spin-polarised): 44 s on 16 vCPUs (AMD EPYC)."]}}